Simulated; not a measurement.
{"material": "amorphous SiO₂/largely crystalline HfO₂ with an oxide layer of 75% Be and 25% Ti", "family": "dipole layers between amorphous silica and largely crystalline hafnia", "design": {"dopant": "Ti", "codopant": "Be", "share": 75}, "added_cations_1e14_per_cm2": {"Be": 5.44, "Ti": 1.81}, "method": "Learned potentials made this structure. NEP89 quenched the two films, and PET-MAD relaxed them, and then, with every mass set to 25 u, melted the middle of the stack at 5000 K, held it at 3200 K for 4.5 ps, cooled it to 1400 K in 9 ps and then to 100 K, and relaxed it. r²SCAN at 500 eV (PAW, Γ point, dipole correction) then relaxed it for up to 12 steps, towards 0.12 eV/Å. Atoms tagged 0 stayed where the potentials put them, and those tagged 2 moved as one body. The undoped stacks' and crystalline oxides' values were calculated beforehand in the DFT code, with the same PAW files. A threshold shift is the vacuum step of a blank, which is the same stack with a layer of HfO₂, less this stack's.", "check_against_measurements": "This method missed its check: for six elements, differences between mean shifts were 0.32 V off, where 0.25 was allowed and predicting no change gives 0.44. That supports a large change's direction, and not its size. The other quantities are unchecked. No measured shift was compared for Be. Measured with Ti alone, in other stacks: about +0.25 V for 1 nm of its oxide (Maeng et al., Applied Physics Letters 96, 082905, 2010).", "limits": "There is no silicon channel, gate metal or fixed charge, and the layer was put at the interface by hand. The potentials have no explicit long-range electrostatics. PET-MAD's energies favour large dipoles more than r²SCAN's do, so it probably exaggerates differences between layers. The slab's free faces can set its gap. The melt's height is fixed by an assumed volume for each oxide, which the added thickness mostly repeats.", "note": "This is one small glass. Its step scatters from glass to glass by 0.6 to 1.2 V, depending on the layer, so only the mean of many is a prediction. A state's shares are as the DFT code divides it among the atoms, and another division would give other shares.", "zero_of_the_shifts": "The blank only adds HfO₂ to HfO₂, which should shift nothing, yet its vacuum step lies 0.26 ± 0.05 V from that of the stack with no layer, for an unknown cause. So the zero of these shifts is unsure by about that much, and those from the blank were mostly more negative than the measured ones.", "threshold_shift_of_all_cells_V": {"mean": 0.125, "standard_error": 0.074, "cells": 128, "mean_from_the_stack_with_no_layer": 0.389}, "r2SCAN": {"vacuum_step_hafnia_less_silica_eV": -2.699, "slab_gap_eV": 3.294, "highest_filled_state_shares": {"O": 0.95, "Si": 0.04, "Hf": 0.0, "Be": 0.02, "Ti": 0.0}, "lowest_empty_state_shares": {"O": 0.24, "Si": 0.0, "Hf": 0.1, "Be": 0.0, "Ti": 0.66}, "threshold_shift_V": 1.154, "largest_force_left_eV_per_angstrom": 0.069, "dopants": {"Be": {"effective_coordination_number": 3.16, "oxygen_bond_angstrom": 1.583, "share_of_its_oxygens_on_Si": 0.38, "share_of_its_oxygens_on_Hf": 0.75}, "Ti": {"effective_coordination_number": 4.09, "oxygen_bond_angstrom": 1.859, "share_of_its_oxygens_on_Si": 0.38, "share_of_its_oxygens_on_Hf": 0.62}}, "Si_O_Si_bridges": 40, "oxygens_on_one_Si": 16, "O_O_bonds": 0}, "structure_from_the_learned_potentials": {"cell_angstrom": [10.5, 10.5, 28.0], "elements": "O Si Si Si O O O Si O O O O O O O Si O O Si Si O O Si O O Si O O Si O Si O Si O Si O O O Si O O O O O Si Si O O O Si O O O O Si O O Si O O O O O Si O Si O Si Si Si O O O O O Hf O Hf O O Hf Hf Hf Hf Hf O O O Hf O O O O Hf O Hf O O O O O O O O O O O O O Hf O Hf Hf O Hf Hf O O O O Hf Hf O O O Hf O O Hf O Hf Hf Hf O O O Hf O O O O Hf O O Be O O O O Ti O O Be Ti Be O Be Be O Be O O", "tags": "111010100110101011000100100011101000011111101111011010101000010100111010111121111111212121222221221212221222122122211111211122211122221122122121111111111111111111", "positions_angstrom": [[2.362, 9.123, 11.834], [6.111, 8.6, 10.297], [2.446, 8.98, 13.437], [6.634, 8.382, 7.457], [7.391, 4.505, 11.193], [3.826, 2.789, 8.772], [7.15, 0.18, 13.723], [9.465, 2.589, 8.224], [0.504, 2.255, 7.761], [5.881, 8.458, 13.602], [10.059, 8.612, 10.534], [0.215, 10.23, 7.718], [4.572, 9.089, 10.283], [9.564, 5.928, 6.037], [6.92, 9.527, 11.361], [0.152, 10.073, 6.083], [0.8, 0.742, 10.019], [8.551, 6.364, 10.02], [8.408, 1.641, 5.788], [4.251, 2.934, 7.232], [5.741, 6.997, 7.459], [4.958, 0.611, 12.221], [5.97, 5.375, 7.38], [7.142, 5.053, 6.316], [5.133, 3.443, 10.813], [5.689, 0.572, 6.05], [8.088, 7.968, 6.914], [10.138, 7.206, 8.348], [10.292, 1.783, 10.962], [3.474, 7.777, 13.771], [7.112, 5.67, 10.086], [8.391, 1.663, 7.423], [3.612, 3.223, 10.34], [6.766, 9.087, 8.899], [2.854, 0.858, 6.096], [1.548, 0.157, 5.423], [4.211, 0.313, 5.38], [9.822, 1.017, 12.358], [9.972, 7.13, 9.93], [8.604, 2.422, 14.437], [2.99, 2.414, 11.649], [7.136, 1.743, 11.518], [1.983, 9.087, 9.381], [4.683, 4.481, 6.933], [6.951, 9.232, 14.514], [3.049, 8.587, 10.441], [3.175, 6.985, 10.466], [9.245, 2.218, 9.792], [3.076, 2.492, 6.17], [6.486, 3.231, 11.61], [0.625, 6.156, 10.514], [6.43, 4.784, 8.815], [8.345, 8.416, 14.503], [9.149, 4.119, 7.828], [4.95, 7.164, 13.88], [2.651, 0.53, 7.706], [2.681, 4.511, 10.061], [9.586, 7.378, 6.814], [9.504, 0.503, 5.389], [8.792, 3.213, 5.389], [6.974, 1.133, 5.199], [5.475, 5.921, 13.057], [6.045, 9.573, 6.544], [6.55, 0.362, 12.171], [5.433, 1.809, 7.086], [8.686, 4.574, 6.334], [0.467, 3.123, 11.452], [9.82, 1.44, 13.978], [2.161, 5.812, 10.866], [1.196, 0.878, 8.34], [0.74, 2.201, 14.37], [10.424, 8.464, 5.917], [8.106, 2.609, 19.229], [6.28, 3.493, 13.198], [8.394, 4.989, 18.724], [6.587, 2.576, 15.064], [10.099, 1.286, 20.986], [2.979, 3.582, 18.685], [3.307, 8.008, 17.064], [6.735, 6.378, 17.267], [2.974, 9.341, 18.53], [0.85, 1.466, 16.482], [10.022, 3.496, 18.628], [9.491, 4.843, 15.344], [6.599, 5.065, 22.374], [10.188, 3.42, 16.619], [4.85, 9.017, 22.739], [9.97, 8.966, 17.26], [4.85, 7.649, 21.268], [2.286, 5.401, 15.593], [3.095, 3.814, 20.788], [6.599, 6.533, 20.98], [10.102, 3.814, 20.791], [10.098, 5.063, 22.377], [3.097, 1.285, 20.983], [9.522, 9.955, 18.774], [4.846, 3.768, 22.739], [1.352, 9.014, 22.74], [4.704, 10.372, 18.182], [10.098, 6.533, 20.984], [1.038, 4.924, 18.489], [1.351, 3.767, 22.751], [1.348, 0.956, 22.801], [8.349, 0.96, 22.8], [3.152, 3.229, 14.109], [8.345, 6.212, 22.798], [6.606, 3.812, 20.791], [4.85, 0.958, 22.793], [9.973, 1.241, 17.976], [4.849, 2.399, 21.267], [6.606, 9.062, 20.785], [1.465, 3.789, 13.006], [1.348, 7.648, 21.266], [1.348, 6.21, 22.798], [8.35, 7.65, 21.266], [10.075, 8.516, 15.351], [6.873, 1.829, 16.844], [3.522, 5.241, 17.807], [2.278, 5.454, 12.425], [5.36, 4.095, 15.903], [10.099, 10.31, 22.371], [1.836, 6.381, 17.394], [1.302, 2.518, 19.209], [2.573, 2.77, 16.804], [3.101, 6.534, 20.984], [6.601, 10.314, 22.37], [10.101, 9.063, 20.784], [7.553, 10.158, 18.745], [6.174, 1.145, 18.454], [8.114, 7.749, 19.155], [1.348, 2.401, 21.275], [8.351, 2.403, 21.273], [3.098, 10.31, 22.37], [8.354, 3.768, 22.75], [1.596, 7.808, 19.019], [2.798, 0.001, 13.952], [3.098, 5.063, 22.375], [6.602, 1.285, 20.98], [4.799, 2.579, 19.135], [4.851, 6.21, 22.801], [8.352, 9.017, 22.741], [5.365, 7.906, 17.047], [3.098, 9.062, 20.783], [5.299, 8.008, 19.063], [6.823, 8.735, 19.283], [6.381, 9.284, 16.033], [1.828, 0.049, 17.502], [10.068, 0.239, 15.127], [5.159, 6.66, 15.44], [3.784, 1.426, 13.339], [4.984, 1.529, 14.681], [7.458, 5.022, 14.934], [7.822, 6.405, 18.374], [3.451, 4.078, 15.699], [0.702, 9.483, 10.107], [6.181, 6.974, 10.458], [7.428, 4.005, 19.393], [6.238, 5.496, 15.994], [10.34, 6.54, 16.124], [6.514, 4.986, 13.587], [10.367, 4.777, 13.716], [1.064, 8.533, 14.119]]}, "structure_after_r2SCAN": {"cell_angstrom": [10.5, 10.5, 28.0], "elements": "O Si Si Si O O O Si O O O O O O O Si O O Si Si O O Si O O Si O O Si O Si O Si O Si O O O Si O O O O O Si Si O O O Si O O O O Si O O Si O O O O O Si O Si O Si Si Si O O O O O Hf O Hf O O Hf Hf Hf Hf Hf O O O Hf O O O O Hf O Hf O O O O O O O O O O O O O Hf O Hf Hf O Hf Hf O O O O Hf Hf O O O Hf O O Hf O Hf Hf Hf O O O Hf O O O O Hf O O Be O O O O Ti O O Be Ti Be O Be Be O Be O O", "tags": "111010100110101011000100100011101000011111101111011010101000010100111010111121111111212121222221221212221222122122211111211122211122221122122121111111111111111111", "positions_angstrom": [[2.347, 9.182, 11.825], [6.119, 8.599, 10.293], [2.411, 9.016, 13.425], [6.634, 8.382, 7.457], [7.372, 4.514, 11.222], [3.826, 2.789, 8.772], [7.143, 0.13, 13.721], [9.465, 2.589, 8.224], [0.504, 2.255, 7.761], [5.873, 8.391, 13.556], [10.083, 8.581, 10.559], [0.215, 10.23, 7.718], [4.582, 9.091, 10.307], [9.564, 5.928, 6.037], [6.943, 9.516, 11.357], [0.152, 10.073, 6.083], [0.799, 0.732, 10.014], [8.568, 6.33, 10.03], [8.408, 1.641, 5.788], [4.251, 2.934, 7.232], [5.741, 6.997, 7.459], [4.973, 0.593, 12.224], [5.97, 5.375, 7.38], [7.142, 5.053, 6.316], [5.17, 3.364, 10.786], [5.689, 0.572, 6.05], [8.088, 7.968, 6.914], [10.138, 7.206, 8.348], [10.301, 1.777, 10.95], [3.433, 7.808, 13.746], [7.117, 5.664, 10.085], [8.391, 1.663, 7.423], [3.636, 3.208, 10.34], [6.766, 9.087, 8.899], [2.854, 0.858, 6.096], [1.548, 0.157, 5.423], [4.211, 0.313, 5.38], [9.814, 1.02, 12.351], [9.982, 7.109, 9.927], [8.553, 2.412, 14.427], [3.014, 2.412, 11.663], [7.174, 1.73, 11.549], [1.998, 9.074, 9.375], [4.683, 4.481, 6.933], [6.916, 9.178, 14.483], [3.054, 8.603, 10.454], [3.184, 7.006, 10.544], [9.25, 2.231, 9.797], [3.076, 2.492, 6.17], [6.502, 3.208, 11.615], [0.646, 6.13, 10.486], [6.43, 4.784, 8.815], [8.317, 8.366, 14.488], [9.149, 4.119, 7.828], [4.882, 7.14, 13.833], [2.651, 0.53, 7.706], [2.743, 4.527, 10.104], [9.586, 7.378, 6.814], [9.504, 0.503, 5.389], [8.792, 3.213, 5.389], [6.974, 1.133, 5.199], [5.391, 5.884, 13.023], [6.045, 9.573, 6.544], [6.565, 0.345, 12.168], [5.433, 1.809, 7.086], [8.686, 4.574, 6.334], [0.501, 3.102, 11.453], [9.775, 1.446, 13.958], [2.171, 5.817, 10.885], [1.196, 0.878, 8.34], [0.681, 2.216, 14.381], [10.424, 8.464, 5.917], [7.94, 2.608, 19.21], [6.242, 3.476, 13.197], [8.237, 4.993, 18.714], [6.548, 2.579, 15.064], [9.929, 1.289, 20.958], [2.81, 3.588, 18.654], [3.166, 7.982, 17.029], [6.605, 6.382, 17.245], [2.825, 9.31, 18.487], [0.75, 1.494, 16.465], [9.863, 3.485, 18.591], [9.427, 4.89, 15.301], [6.429, 5.068, 22.346], [10.085, 3.47, 16.596], [4.68, 9.02, 22.711], [9.783, 8.989, 17.24], [4.68, 7.652, 21.241], [2.195, 5.354, 15.56], [2.924, 3.818, 20.761], [6.428, 6.536, 20.952], [9.932, 3.817, 20.764], [9.928, 5.066, 22.349], [2.926, 1.288, 20.955], [9.368, 9.998, 18.736], [4.676, 3.771, 22.711], [1.181, 9.017, 22.712], [4.551, 10.346, 18.097], [9.928, 6.536, 20.956], [0.939, 4.898, 18.467], [1.18, 3.77, 22.723], [1.178, 0.959, 22.773], [8.178, 0.963, 22.772], [3.126, 3.204, 14.119], [8.175, 6.215, 22.77], [6.436, 3.815, 20.763], [4.68, 0.961, 22.765], [9.82, 1.275, 17.932], [4.679, 2.402, 21.24], [6.436, 9.065, 20.758], [1.457, 3.789, 13.016], [1.178, 7.651, 21.238], [1.177, 6.213, 22.77], [8.179, 7.654, 21.238], [10.028, 8.556, 15.332], [6.773, 1.82, 16.85], [3.413, 5.22, 17.776], [2.236, 5.466, 12.453], [5.311, 4.098, 15.892], [9.928, 10.314, 22.344], [1.713, 6.36, 17.346], [1.137, 2.507, 19.188], [2.474, 2.753, 16.787], [2.93, 6.537, 20.956], [6.431, 10.317, 22.342], [9.931, 9.066, 20.757], [7.392, 10.162, 18.743], [6.004, 1.132, 18.419], [7.94, 7.742, 19.146], [1.178, 2.404, 21.247], [8.18, 2.406, 21.245], [2.928, 10.313, 22.342], [8.184, 3.771, 22.722], [1.449, 7.79, 18.99], [2.786, 0.016, 13.974], [2.927, 5.066, 22.347], [6.432, 1.288, 20.953], [4.632, 2.559, 19.118], [4.68, 6.214, 22.773], [8.182, 9.02, 22.714], [5.237, 7.904, 17.001], [2.928, 9.065, 20.756], [5.141, 8.012, 19.031], [6.672, 8.741, 19.259], [6.312, 9.24, 15.991], [1.658, 0.023, 17.494], [10.008, 0.245, 15.111], [5.058, 6.648, 15.404], [3.787, 1.414, 13.322], [4.976, 1.514, 14.68], [7.395, 5.064, 14.9], [7.675, 6.406, 18.355], [3.398, 4.068, 15.698], [0.707, 9.454, 10.088], [6.196, 6.974, 10.458], [7.263, 4.001, 19.361], [6.153, 5.508, 15.962], [10.322, 6.57, 16.109], [6.458, 4.979, 13.552], [10.323, 4.762, 13.702], [1.03, 8.574, 14.116]]}, "run_times": ["melt and quench of 2 cells with the learned potential PET-MAD, 64 runs (162 atoms): 3,351 to 7,059 s each on 4 vCPUs (AMD EPYC).", "r²SCAN relaxation, 128 runs (162 atoms): 124 to 1,234 s each on 16 vCPUs (AMD EPYC, Intel Xeon).", "HSE06 single point, 4 runs (162 atoms): 381 to 1,154 s each on 16 vCPUs (AMD EPYC, Intel Xeon)."]}